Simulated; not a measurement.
{"subject": "Segregation of Bi to the coincidence interface of Mo(110) with Al-terminated α-Al2O3(0001)", "series": ["Guests at the coincidence interface of Mo(110) with Al-terminated α-Al2O3(0001), in which the guest changes", "Bi at the interfaces of Mo (bcc), in which the other material or the faces that meet changes"], "method": "Plane-wave PAW r²SCAN, at a cutoff of 540 eV, with no spin–orbit coupling, zero-point energy or entropy. The periodic cell has 150 sites and one guest for every 0.77 nm² of the interface, 8.2 Å from its images. Its size is fixed, and its second interface, whose atoms are held, is 13.8 Å away across the Mo. The learned potential PET-MAD proposed forms at the interface from 34 starts. r²SCAN relaxed 7 of those forms, mostly the likeliest to be lowest. The perfect crystal, in a cell of 128 sites, was searched likewise. The starts had the guest both on sites and in holes, and an atom that it replaces goes to the perfect crystal. A guest beside a vacancy wasn't tried, and a large one may lie lower there. Nor was it tried on the sites of the Al2O3 or inside that, where it may lie lower. Relaxations ran to 0.015 eV/Å, looser than the program's default, on 5 k-points with a Gaussian smearing of 0.25 eV. Each energy is a single point on 31 k-points, at a smearing of 0.15 eV, with a search for lower electronic states, extrapolated to no smearing. In those the program solves a few k-points and interpolates to the rest, which isn't its default, and the search's trials take a coarser mesh. The other cells' meshes are about as dense. The other methods are such single points on r²SCAN's lowest structures, scaled to their own volume of Mo: PBEsol (510 eV, lengths × 0.9932) and RPBE (510 eV, lengths × 1.008). Neighbours are an element's atoms up to 1.25 times as far as its nearest. A segregation energy is a form's energy less that of the guest's lowest form in the perfect crystal, so a negative one means that the interface binds it. Whether the guest would dissolve or precipitate isn't tested.", "known_errors": "In our tests on 6 cases at interfaces, twice the area moved the lowest segregation energy by 0.04 eV on average (8% of the mean size, and at most 0.11 eV), and the change in the work of separation by 0.07 eV on average (8% of the mean size, and at most 0.18 eV). Harder searches on other potentials found a form over 0.05 eV lower, in the bulk or at the interface, in none of 20 random cases, and on the faces in 4 of 20. None of those tests had a compound wire or SiO2. ", "lab_check": "Too few measurements could be compared to pass or fail our segregation energies at interfaces. Against the only one, a loosely measured enthalpy at Al's interface with Al₂O₃, r²SCAN bound the guest too weakly, by 57% of the measured size.", "clean_interface": {"method": "r²SCAN", "surface_cells_of_wire_and_partner": [11, 4], "angle_between_their_shortest_lattice_vectors_deg": 7.1, "wire_strain_percent": 0, "partner_principal_strains_percent": [2.4, -3.9], "wire_thickness_A": 13.8, "partner_thickness_A": 10.2, "wire_atoms_in_a_full_layer": 11, "wire_atoms_added_at_the_interface": 4, "wires_outer_layers": [{"atoms": 4, "spacing_from_the_partners_first_layer_A": 0.72}, {"atoms": 11, "spacing_from_the_partners_first_layer_A": 2.68}], "pairs_across_the_interface": {"Mo-Al": {"shortest_A": 2.71, "within_3.3_A": {"pairs_per_nm2": 31.1, "mean_A": 3.03}}, "Mo-O": {"shortest_A": 1.98, "within_2.64_A": {"pairs_per_nm2": 14.2, "mean_A": 2.2}}}, "work_of_separation_J_m2": 2.13, "parted_face": "The faces keep the interface's own arrangement or number of atoms, so they aren't both perfect.", "work_of_adhesion_against_a_perfect_face_J_m2": 1.45, "work_of_parting_one_layer_within_the_wire_J_m2": 5.92, "found_by": "learned potentials' searches over translations and the number of the wire's atoms, with the lowest forms relaxed in r²SCAN. The orientation and termination were chosen, and the interface was kept sharp.", "works_between_the_materials": "They're of this form in a slab with the oxide's far face bare, since a second interface raises them."}, "in_the_perfect_crystal": [{"form": "in place of Mo", "r²SCAN": {"site_without_the_guest": {"neighbours": "14 Mo at a mean 2.91 Å", "Voronoi_volume_A3": 15.6}, "guest_to_neighbours_A": {"Mo": [2.82, 2.82, 2.82, 2.82, 2.82, 2.82, 2.82, 2.82, 3.16, 3.16, 3.16, 3.16, 3.16, 3.16]}, "guest_Voronoi_volume_A3": 16.9, "largest_move_of_the_host_A": 0.09, "guest_Bader_charge_e": -0.39}}], "at_the_interface": [{"form": "in place of Mo, 1.6 Å from the plane", "such_places_per_nm2": 1.3, "r²SCAN": {"site_without_the_guest": {"neighbours": "11 Mo at a mean 2.89 Å and 1 Al at a mean 3.07 Å", "Voronoi_volume_A3": 17.7}, "guest_off_that_site_A": 0.4, "guest_to_neighbours_A": {"Mo": [2.82, 2.83, 2.88, 2.93, 2.94, 3.01, 3.09, 3.11, 3.16, 3.43, 3.45], "Al": [2.99], "O": [3.4, 3.61, 3.72]}, "guest_Voronoi_volume_A3": 20.2, "largest_move_of_the_host_A": 0.24, "guest_Bader_charge_e": -0.41, "segregation_energy_eV": -2.1}}, {"form": "in place of Mo, 1.6 Å from the plane (the roomiest site)", "such_places_per_nm2": 1.3, "r²SCAN": {"site_without_the_guest": {"neighbours": "11 Mo at a mean 2.89 Å, 1 Al at a mean 3.18 Å and 4 O at a mean 4.09 Å", "Voronoi_volume_A3": 17.9}, "guest_off_that_site_A": 0.42, "guest_to_neighbours_A": {"Mo": [2.79, 2.84, 2.85, 2.88, 2.89, 2.98, 3.03, 3.17, 3.32, 3.41], "Al": [3.13, 3.78], "O": [3.4, 3.63, 4.01, 4.02]}, "guest_Voronoi_volume_A3": 20.3, "largest_move_of_the_host_A": 0.29, "guest_Bader_charge_e": -0.4, "segregation_energy_eV": -1.96}}, {"form": "in place of Mo, 1.6 Å from the plane", "such_places_per_nm2": 1.3, "r²SCAN": {"site_without_the_guest": {"neighbours": "11 Mo at a mean 2.89 Å and 1 Al at a mean 2.91 Å", "Voronoi_volume_A3": 17.1}, "guest_off_that_site_A": 0.38, "guest_to_neighbours_A": {"Mo": [2.83, 2.83, 2.84, 2.85, 3.0, 3.01, 3.09, 3.13, 3.18, 3.44, 3.48], "Al": [2.85], "O": [3.54, 3.58, 3.89, 4.24]}, "guest_Voronoi_volume_A3": 20.0, "largest_move_of_the_host_A": 0.34, "guest_Bader_charge_e": -0.64, "segregation_energy_eV": -1.78}}, {"form": "in place of Mo, 1.6 Å from the plane", "such_places_per_nm2": 1.3, "r²SCAN": {"site_without_the_guest": {"neighbours": "10 Mo at a mean 2.88 Å, 2 Al at a mean 3.09 Å and 1 O at a mean 3.49 Å", "Voronoi_volume_A3": 17.3}, "guest_to_neighbours_A": {"Mo": [2.81, 2.82, 2.85, 2.86, 2.94, 2.97, 3.06, 3.21, 3.3, 3.34], "Al": [2.96, 3.17], "O": [3.21]}, "guest_Voronoi_volume_A3": 19.5, "largest_move_of_the_host_A": 0.22, "guest_Bader_charge_e": -0.56, "segregation_energy_eV": -1.78}}, {"form": "in place of Mo, 1.5 Å from the plane", "such_places_per_nm2": 1.3, "r²SCAN": {"site_without_the_guest": {"neighbours": "11 Mo at a mean 2.89 Å, 2 Al at a mean 3.37 Å and 3 O at a mean 3.95 Å", "Voronoi_volume_A3": 17.3}, "guest_to_neighbours_A": {"Mo": [2.78, 2.8, 2.86, 2.89, 2.92, 2.97, 2.98, 3.08, 3.3, 3.38, 3.4], "Al": [3.11, 3.39], "O": [3.23, 3.87, 3.98]}, "guest_Voronoi_volume_A3": 19.4, "largest_move_of_the_host_A": 0.29, "guest_Bader_charge_e": -0.43, "segregation_energy_eV": -1.61}}, {"form": "in place of Mo, 1.6 Å from the plane", "such_places_per_nm2": 1.3, "r²SCAN": {"site_without_the_guest": {"neighbours": "10 Mo at a mean 2.83 Å", "Voronoi_volume_A3": 17.3}, "guest_off_that_site_A": 0.31, "guest_to_neighbours_A": {"Mo": [2.67, 2.78, 2.78, 2.9, 2.9, 2.91, 2.94, 3.11, 3.33], "Al": [3.38, 3.77, 4.16], "O": [3.39, 3.93, 4.03, 4.21]}, "guest_Voronoi_volume_A3": 19.4, "largest_move_of_the_host_A": 0.25, "guest_Bader_charge_e": -0.4, "segregation_energy_eV": -1.28}}, {"form": "in place of Mo, 0.3 Å from the plane, towards the Al2O3 (the tightest site)", "such_places_per_nm2": 1.3, "r²SCAN": {"site_without_the_guest": {"neighbours": "3 O at a mean 2.22 Å, 6 Mo at a mean 2.71 Å and 4 Al at a mean 2.88 Å", "Voronoi_volume_A3": 12.4}, "guest_off_that_site_A": 0.36, "guest_to_neighbours_A": {"O": [2.46, 2.48, 2.87], "Mo": [2.59, 2.66, 2.76, 2.81, 2.91, 2.94], "Al": [2.77, 3.0, 3.01, 3.37]}, "guest_Voronoi_volume_A3": 15.4, "largest_move_of_the_host_A": 0.38, "guest_Bader_charge_e": -0.16, "segregation_energy_eV": 1.06}}], "lowest_form": {"segregation_energy_eV": {"r²SCAN": -2.1, "PBEsol": -1.9, "RPBE": -1.89}, "agreement": "The methods agree on the sign. In r²SCAN, PBEsol and RPBE the interface binds the guest. They span 0.21 eV, or 10% of the largest."}, "cohesion": {"method": "The cell is parted between its two materials by 13 Å of vacuum, with a dipole correction, and relaxed. The change in the work of separation is the guest's energy on the faces less that in its lowest form at the interface (Rice and Wang's measure), so a positive one strengthens it and a negative one embrittles it. This is ideal brittle parting, with no plasticity, and it matters only as far as the guest gathers there. r²SCAN relaxed 4 of the potential's forms on the faces. The two materials stay joined at the cell's second interface.", "lab_check": "This sort missed its lab check, of the sign of a guest's effect on adhesion. With the guest in the lowest form that counted on either face, r²SCAN (in some cases r²SCAN+rVV10) had the right sign in 12 of 13 cases where it lowers a measured adhesion, and in 6 of 11 where it raises one (3 of 11 before we found values on oxides' faces unsound, and stopped counting them). With the guest kept on the wire's face those were 9 of 13 and 9 of 11. Most of the measurements are loose, and a bare face can be far more reactive than a real one.", "with_the_guest_on_the_face_of_the_wire": {"form": "in place of Mo, 0.4 Å beyond the outermost plane of the face of Mo, which is only of adatoms", "r²SCAN": {"site_without_the_guest": {"neighbours": "4 Mo at a mean 2.57 Å"}, "guest_off_that_site_A": 0.44, "guest_to_neighbours_A": {"Mo": [2.84, 2.89, 2.9, 3.07, 3.27]}, "largest_move_of_the_host_A": 0.22, "guest_Bader_charge_e": -0.37, "change_in_work_function_eV": 0.22, "segregation_energy_eV": -5.2}, "change_in_work_of_separation_eV_per_guest": {"r²SCAN": -3.1, "PBEsol": -3.11, "RPBE": -3.04}, "at_this_coverage": {"r²SCAN": {"J_m2": -0.64, "percent_of_the_clean_work": -30.2}}, "agreement": "The methods agree on the sign. In r²SCAN, PBEsol and RPBE it lowers the work of this parting, which may not be the easiest. They span 0.07 eV, or 2% of the largest."}, "with_the_guest_on_the_face_of_the_other_material": "No value is given. In this cell a guest there can trade electrons with the wire, through the second interface, which it couldn't once they were parted. "}, "structure": {"about": "The lowest form at the interface, relaxed in r²SCAN, in Å, from the guest outwards. The interface is normal to z.", "cell": [[6.367, 5.145, 0.0], [-5.457, 7.718, 0.0], [0.177, 0.092, 24.071]], "atoms": "Bi 0.00 0.00 0.00; Mo -2.79 -0.01 -0.40; Mo 1.06 -2.61 -0.34; Mo -0.92 2.70 -0.38; Mo 2.89 0.13 -0.42; Mo 2.20 -1.05 1.65; Al 0.33 1.56 2.53; Mo -0.86 -1.23 -2.61; Mo -1.75 -2.51 -0.38; Mo 0.93 1.33 -2.65; Mo 1.79 2.56 -0.49; O 1.32 0.21 3.12; Mo 1.85 -1.23 -2.61; Mo -1.77 1.33 -2.65; O -0.73 -1.42 3.24; O -1.20 1.34 3.26; Al -1.27 -2.92 2.46; Mo -3.64 -1.69 1.55; Mo 0.12 4.08 1.54; O 1.57 -2.59 3.14; Al -1.71 -0.17 4.10; Mo -3.59 2.61 -0.45; Mo 3.72 -2.52 -0.45; O 1.05 3.10 3.20; Mo -3.58 -1.23 -2.63; Mo 0.05 -3.79 -2.66; O -3.32 -0.39 3.21; Al 0.69 -1.30 4.44; Mo 0.04 3.91 -2.65; Mo 3.69 1.35 -2.65; Al -4.08 1.00 2.31; Mo 0.05 0.05 -4.86; O 3.71 -0.66 3.22; Al 2.64 -3.69 2.04; Al 2.80 0.60 4.14; Mo 4.69 -1.18 1.54; O 3.40 2.15 3.16; Mo -0.82 -5.04 -0.44; O -1.36 3.96 3.12; O -3.48 2.56 3.05; Mo 1.02 5.23 -0.47; O -0.30 0.01 5.37; Mo 2.77 -3.80 -2.64; Mo -4.51 1.37 -2.65; O -0.56 -4.38 3.19; Mo 4.60 -1.22 -2.65; Al -2.01 2.54 4.44; Mo 0.95 -2.51 -4.85; Mo -2.68 0.06 -4.85; Mo -0.88 2.63 -4.86; Mo 2.78 0.06 -4.86; Mo -1.78 -2.51 -4.85; Mo 1.86 2.62 -4.86; Al 0.94 -4.03 4.14; O 2.24 -0.89 5.35; O 1.94 1.71 5.31; O -2.60 1.02 5.32; O -2.30 -1.53 5.38; O 0.16 -2.86 5.37; Al 0.02 4.39 4.25; Al 2.53 3.29 4.52; O -0.48 2.97 5.37; Al 0.37 1.55 6.23; Mo -3.58 2.63 -4.85; Mo 3.68 -2.51 -4.85; O 0.61 5.83 3.09; O 4.20 0.71 5.39; Al 5.19 -0.55 4.46; Al -1.69 -0.19 6.73; O 2.42 -3.86 5.34; Al -1.44 -2.93 6.27; Mo -0.86 -5.07 -4.86; Mo 0.96 5.21 -4.86; O 1.47 4.55 5.38; Mo -0.86 -1.22 -7.08; Mo 0.97 1.35 -7.08; Al 3.08 -2.30 6.22; Al 2.85 0.44 6.76; O 4.67 -2.13 5.32; Mo 1.87 -1.22 -7.08; Mo -1.77 1.35 -7.09; Al -4.17 0.93 6.23; O 0.43 -5.44 5.31; O 1.25 0.33 7.55; O -1.02 1.35 7.50; O -0.85 -1.61 7.54; Al 1.03 -4.04 6.75; Mo 0.05 -3.80 -7.07; Mo -3.59 -1.22 -7.08; Al 0.14 4.31 6.81; Mo 3.68 1.35 -7.08; Mo 0.05 3.92 -7.08; O 1.00 2.90 7.52; O 1.71 -2.51 7.55; O -3.31 -0.29 7.53; O 3.70 -0.94 7.57; Mo 2.77 -3.79 -7.07; Mo -4.50 1.35 -7.09; Mo 4.59 -1.23 -7.09; O 3.52 1.99 7.55; O -3.57 2.29 7.53; O -0.58 -4.17 7.55; Al 0.67 -1.28 8.59; O -1.49 4.22 7.55; Al 0.38 1.48 8.81; Al -2.03 2.61 8.56; Mo 0.06 0.07 -9.34; Al -1.43 -3.00 8.85; Al 2.49 3.24 8.57; O 0.80 5.87 7.52; O -0.18 -0.03 9.63; Mo -0.89 2.61 -9.26; Mo 0.98 -2.50 -9.29; Al 3.14 -2.34 8.85; Mo -2.70 0.06 -9.35; Mo 2.79 0.06 -9.35; Al -4.14 0.85 8.80; Mo -1.79 -2.49 -9.29; Mo 1.89 2.62 -9.32; O -0.55 2.77 9.61; O 1.87 1.80 9.73; O 2.14 -1.13 9.78; Al 5.25 -0.60 8.59; O 0.10 -2.72 9.72; O -2.62 1.20 9.69; O -2.41 -1.74 9.69; Mo 3.66 -2.50 -9.33; Mo -3.59 2.65 -9.33; Al -1.78 -0.21 10.25; Mo -0.87 -5.10 -9.31; Al 2.77 0.42 10.28; O 4.39 0.65 9.72; Mo 0.97 5.24 -9.29; O 1.68 4.50 9.64; O 2.65 -3.84 9.76; O 4.66 -2.00 9.74; Al 1.01 -4.11 10.26; Al 0.07 4.28 10.26; O 0.37 -5.62 9.68; Mo -0.85 -1.20 -11.40; Mo 0.98 1.39 -11.50; Mo -1.77 1.38 -11.45; Mo 1.85 -1.23 -11.53; Mo 0.04 3.91 -11.24; Mo 0.04 -3.75 -11.32; Mo 3.75 1.35 -11.43; Mo -3.63 -1.23 -11.52; Mo -4.55 1.36 -11.51; Mo -2.70 3.90 -11.56; Mo 4.60 -1.30 -11.56"}, "run_times": ["relaxations with the learned potential PET-MAD, which propose the guest's sites, 3 runs (128 to 150 atoms): 125 to 281 s each on 16 vCPUs (AMD EPYC).", "r²SCAN relaxation, 13 runs (128 to 150 atoms): 162 to 766 s each on 8 vCPUs (AMD EPYC, AMD EPYC 9755, Intel Xeon).", "r²SCAN single point, with a search for lower electronic states, in the DFT code, 2 runs (128 to 150 atoms): 38 to 55 s each on one H200.", "r²SCAN single point, with a search for lower electronic states, in the DFT code, 9 runs (128 to 150 atoms): 531 to 1,455 s each on 16 vCPUs (AMD EPYC, Intel Xeon).", "PBEsol stresses of the perfect crystal, for its lattice, in the DFT code (1 atoms): 5 s on 16 vCPUs (AMD EPYC).", "PBEsol single point, with a search for lower electronic states, in the DFT code, 2 runs (128 to 150 atoms): 228 to 384 s each on 16 vCPUs (AMD EPYC, Intel Xeon 6975P-C).", "PBEsol single point, with a search for lower electronic states, in the DFT code, 3 runs (128 to 150 atoms): 30 to 36 s each on one H200.", "RPBE stresses of the perfect crystal, for its lattice, in the DFT code (1 atoms): 4 s on 16 vCPUs (AMD EPYC).", "RPBE single point, with a search for lower electronic states, in the DFT code, 2 runs (128 to 150 atoms): 239 to 329 s each on 16 vCPUs (AMD EPYC).", "RPBE single point, with a search for lower electronic states, in the DFT code, 3 runs (128 to 150 atoms): 22 to 30 s each on one H200.", "r²SCAN relaxation (150 atoms): 20 s on one H200.", "r²SCAN relaxation, 5 runs (150 to 151 atoms): 293 to 988 s each on 16 vCPUs (AMD EPYC, Intel Xeon).", "r²SCAN single point, with a search for lower electronic states, in the DFT code, 2 runs (150 atoms): 56 to 66 s each on one H100.", "PBEsol single point, with a search for lower electronic states, in the DFT code, 2 runs (150 atoms): 30 to 35 s each on one H100.", "RPBE single point, with a search for lower electronic states, in the DFT code, 2 runs (150 atoms): 36 to 38 s each on one H100."]}